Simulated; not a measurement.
{"formula": "LiCoSe2", "space_group": "P-3m1", "property": "refractive index and optical absorption", "method": {"name": "r²SCAN by independent particles, moved to HSE06's gap, without excitons, local fields, phonons or spin–orbit coupling", "program": "dft", "known_error": "In our tests on 54 crystals with direct gaps over 1.2 eV, it missed the refractive index measured below the gap by 3% on average, while Abbe numbers were about a quarter too high, and absorption near the edge was often only half the measured."}, "notes": ["The onsets share the error of HSE06's gap. In our tests on eight compounds of Cr, Fe, Co or Ni without moments, HSE06's gap was always wider than the measured one, by 0.5 to 2.3 eV, about as much as it lay above plain r²SCAN's.", "Coordinates of k are in the reciprocal axes of the conventional cell."], "caution": "Some of these results are doubtful; see the notes after them.", "structure": {"cell": {"a": 3.578, "c": 5.986}, "sites": [["Li", "1a", 0, 0, 0], ["Co", "1b", 0, 0, 0.5], ["Se", "2d", "1/3", "2/3", 0.2932]], "relaxed_in": "r²SCAN", "starting_structure": "a calculated one, made by putting other elements into a structure from the Materials Project or the Crystallography Open Database and relaxing it with the learned potential PET-OMat"}, "values": {"refractive_index_at_long_wavelengths": 3.49, "electronic_permittivity": 12.2, "refractive_index_at_589_nm": 4.49, "refractive_index_at_589_nm_by_polarisation": {"across c": 4.99, "along c": 3.35}, "birefringence_at_long_wavelengths": 0.518, "birefringence_at_589_nm": 1.643, "abbe_number": null, "onset_of_direct_absorption_at_1_per_μm_eV": 1.74, "onset_above_band_gap_eV": 0.64, "onset_of_direct_absorption_at_10_per_μm_eV": 1.86, "direct_absorption_at_589_nm_per_μm": 38, "efficiency_of_an_ideal_solar_cell_0.5_μm_thick_by_direct_absorption_percent": 15.4}, "ground_state": {"method": "r²SCAN", "program": "dft", "energy_above_hull_meV_per_atom": 17, "magnetic_order": "none"}, "notes_on_the_results": {"notes": ["Every transition is moved up by 0.76 eV, which makes the least direct gap 1.74 eV, as in HSE06. The band gap in HSE06 is 1.10 eV, and without phonons nothing is absorbed between the two.", "The transition across r²SCAN's least direct gap, at a point near k = (0.22, 0, 0.22), is weak: its Kane energy 2|p|²/m is 0.75 eV, as a mean over polarisations (0.55 across c and 1.1 along c). The first transition at that point whose mean Kane energy is 1 eV or more lies 0.76 eV higher.", "Up to 9 eV, the mean ε₂, smoothed by 0.1 eV, has 5 peaks, of which the lowest in energy and the most prominent are 17 at 2.2 eV, 16 at 3.0 eV, 8.9 at 4.7 eV and 5.8 at 7.0 eV.", "Light of 589 nm lies above the direct gap, so the index there is the real part of a complex one, which we haven't tested and which can change fast with the wavelength. The mean index doesn't rise from 656 nm to 486, where it is 5.55 and 3.69, so it has no Abbe number.", "Sunlight (AM1.5G) offers 44.3 mA/cm² above the band gap of 1.10 eV, of which a film 500 nm thick on a mirror, with no reflection at its front, absorbs 21.3 by direct transitions. With only the radiative loss of a perfect absorber with that gap, a film's efficiency would be 15.4%. With so indirect a gap a real film also absorbs with a phonon's help, as silicon does, and could be far more efficient.", "If this gap lies between the filled and the empty d levels of Co, HSE06 may overstate it, since in pyrite it sets such levels over 1 eV farther apart than GW does (Zhang and Jiang, 2021, Front. Chem. 9, 747972). The onsets would then be too high, and the index too low.", "The remaining notes are on the crystal's structure and ground state.", "At its size, the gap in r²SCAN is typically 20 to 40% too narrow, by our tests, and can be under half the real one."]}, "run_times": {"this_property": ["HSE06 single point with band energies (4 atoms, 288 k-points, bands at 5 k-points): 19 s on 16 vCPUs (Intel Xeon).", "r²SCAN single point with independent-particle optics (4 atoms, 576 k-points, 46 bands, k·p interpolation between the k-points): 37 s on 4 vCPUs (Intel Xeon).", "r²SCAN single point with independent-particle optics (4 atoms, 576 k-points, 1 k-point for the optics, 12 empty bands): 12 s on 4 vCPUs (Intel Xeon).", "Together these used 8.3 vCPU-minutes."]}}